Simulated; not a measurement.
{"formula": "Hf", "space_group": "Fm-3m", "property": "orbital make-up of the electronic states", "method": {"name": "r²SCAN, with Löwdin's projections of the states", "program": "our DFT code", "known_error": "In our tests on 61 crystals, our DFT code and VASP agreed within 0.05 eV on a centre and 1 point on a share nine times in ten, but another choice of orbitals often changes a share by 10 to 60% of itself, and typically moves a centre by 0.1 eV, or by 0.3 for an early metal's d and 0.7 for a metal's p."}, "notes": ["Our DFT code projects the states on free atoms' orbitals, made orthogonal by Löwdin's method, and our own script averages over energy, so counts and shares are approximate.", "A shell's centre is the mean energy of the middle 80% of its filled states, over all its element's atoms, and its marks are the means around their 10% and 90% points. Its count includes its share of the bonds, so a formally empty shell has one too.", "Energies are from the Fermi level, and states are counted down to −17 eV. A shell may have gaps between its marks, so its centre is a mean and needn't be a level. Weight in a distant band can pull a mark far out, and the centre too.", "Densities of states are of both spins, and are converged to about 5%, except beside narrow peaks and in dips. Those at the Fermi level are averaged over about 0.1 eV, so beside a steep edge they take in its tail.", "The rest of the states lies in shells that aren't named, such as most elements' outer s, or in no orbital, as between the atoms. Most metals' empty p shells aren't projected on, so their neighbours' counts and shares take in part of that weight.", "These states are calculated without spin–orbit coupling, which would split Hf 5d.", "The remaining notes are on the crystal's structure and ground state.", "A real form can lie above another if it is made at high pressure or temperature. DFT can also misrank two forms, as r²SCAN puts rutile above anatase, and hcp Co above bcc."], "values": {"filled_shells": {"Hf 5d": {"electrons_per_atom": 3.0, "centre_eV": -1.54, "lower_mark_eV": -3.3, "upper_mark_eV": -0.3}}, "states_at_the_fermi_level_per_eV_per_atom": 1.34, "mean_states_per_eV_per_atom_in_ranges_from_the_fermi_level": {"−1.5 to 0 eV": 1.18, "−0.3 to 0 eV": 1.45, "0 to 0.3 eV": 1.28, "0 to 1.5 eV": 1.1}, "shares_at_the_fermi_level_percent": {"Hf 5d": 83, "the rest": 17}, "states_at_the_fermi_level_per_eV_per_atom_of_its_element": {"Hf 5d": 1.11}}, "structure": {"cell": {"a": 4.477}, "sites": [["Hf", "4a", 0, 0, 0]], "relaxed_in": "r²SCAN", "starting_structure": "a calculated one from the Alexandria database"}, "ground_state": {"method": "r²SCAN", "program": "our DFT code", "energy_above_hull_meV_per_atom": 85, "magnetic_order": "none"}, "notes_on_the_results": {"notes": ["Within 1.5 eV of the Fermi level the density of states, per eV and atom and averaged over about 0.1 eV, is highest (1.47) at −0.15 eV. Within 1.5 eV of the Fermi level it is lowest (0.74) at +1.45 eV.", "The remaining notes are on the crystal's structure and ground state.", "Another structure of this formula, a measured one (COD 1539076) in space group P6_3/mmc, lies 85 meV per atom below the crystal."]}, "run_times": {"this_property": ["Our DFT code, r²SCAN single point with density of states (1 atom, 14×14×14 k-mesh, 25×25×25 k-mesh for the density of states): 5 s on 4 vCPUs (AMD EPYC)."]}}